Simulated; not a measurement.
{"formula": "YVO2(SeO3)2", "space_group": "Aem2", "property": "Seebeck coefficient against doping and temperature", "of": {"carriers": "holes"}, "method": {"name": "Boltzmann equation at a constant relaxation time, on r²SCAN's bands with spin–orbit coupling", "program": "The DFT code and BoltzTraP2 26.3.1", "known_error": "In our only tests with gaps over 1 eV in r²SCAN, on three oxides and TiCoSb, whose gaps reach 2.2 eV, it fell short of all 14 measured coefficients, typically by a third. Our checks add no k-points between the lines that a note describes, so a value can occasionally be off by several times what they show, above all where many bands cross near an edge, as in a supercell."}, "notes": ["Each mass is that of one parabolic band with as many holes and the same conductivity or Seebeck coefficient.", "While one sign of carrier conducts, the coefficient depends on how the relaxation time changes with energy, and not on its length. The second set of values has scattering in proportion to the density of states, which in doped crystals missed measurements by more, nearly always falling short, and sometimes had the wrong sign.", "The highest power factor is sought among the dopings of 10¹⁷ to 10²¹ per cm³ that give the coefficient the carriers' own sign, and leave the Fermi level within 0.5 eV of the gap.", "Doping only moves the Fermi level in the static crystal's bands, which is crude at 10²¹ per cm³. Phonon drag and polarons are left out, and whether the crystal can be so doped or so heated isn't calculated.", "The remaining notes are on the crystal's structure and ground state.", "The gap in r²SCAN is typically 20 to 30% too narrow, by our tests."], "caution": "Some of these results are doubtful; see the notes after them.", "structure": {"cell": {"a": 10.58, "b": 7.255, "c": 8.055}, "sites": [["Y", "4a", 0, 0, 0], ["V", "4b", 0.5, 0, 0.0095], ["Se", "4c", 0.2021, 0.25, 0.311], ["Se", "4c", 0.2738, 0.25, 0.8523], ["O", "4b", 0.5, 0, 0.2079], ["O", "4c", 0.1229, 0.25, 0.9269], ["O", "4c", 0.1375, 0.25, 0.5093], ["O", "4c", 0.4664, 0.25, 0.4711], ["O", "8d", 0.1122, 0.0697, 0.2433], ["O", "8d", 0.3242, 0.0626, 0.9665]], "relaxed_in": "r²SCAN", "starting_structure": "a measured one from the Crystallography Open Database"}, "values": {"net_doping_per_cm3": [1e+18, 1e+19, 1e+20, 1e+21], "seebeck_coefficient_microvolt_per_K": {"300 K": [596, 398, 200, 38], "600 K": [655, 457, 258, 72], "900 K": [684, 490, 292, 98]}, "seebeck_coefficient_with_scattering_by_density_of_states_microvolt_per_K": {"300 K": [594, 395, 198, 34], "600 K": [651, 452, 254, 64], "900 K": [678, 482, 283, 83]}, "seebeck_coefficient_by_axis_microvolt_per_K": {"a": {"300 K": [520, 322, 129, 46], "600 K": [611, 414, 224, 189], "900 K": [794, 601, 420, 349]}, "b": {"300 K": [600, 402, 205, 43], "600 K": [662, 464, 266, 82], "900 K": [687, 501, 303, 113]}, "c": {"300 K": [595, 396, 198, 34], "600 K": [651, 453, 254, 65], "900 K": [681, 483, 284, 86]}}, "conductivity_over_relaxation_time_1e18_per_ohm_m_s": {"300 K": [0.014, 0.14, 1.4, 13], "600 K": [0.014, 0.14, 1.4, 13], "900 K": [0.014, 0.13, 1.3, 12]}, "conductivity_over_relaxation_time_by_axis_1e18_per_ohm_m_s": {"a": {"300 K": [0.00014, 0.0014, 0.01, 0.04], "600 K": [8e-05, 0.00079, 0.0071, 0.055], "900 K": [8.4e-05, 0.00083, 0.0082, 0.13]}, "b": {"300 K": [0.015, 0.15, 1.5, 16], "600 K": [0.015, 0.15, 1.5, 16], "900 K": [0.016, 0.15, 1.5, 16]}, "c": {"300 K": [0.028, 0.28, 2.7, 24], "600 K": [0.026, 0.26, 2.6, 23], "900 K": [0.025, 0.25, 2.5, 21]}}, "undoped_seebeck_coefficient_microvolt_per_K": {"900 K": 134}, "undoped_seebeck_coefficient_with_scattering_by_density_of_states_microvolt_per_K": {"900 K": 460}, "undoped_seebeck_coefficient_by_axis_microvolt_per_K": {"a": {"900 K": 403}, "b": {"900 K": -318}, "c": {"900 K": 921}}, "undoped_conductivity_over_relaxation_time_1e18_per_ohm_m_s": {"900 K": 0.0013}, "undoped_conductivity_over_relaxation_time_by_axis_1e18_per_ohm_m_s": {"a": {"900 K": 7.3e-06}, "b": {"900 K": 0.0026}, "c": {"900 K": 0.0015}}, "undoped_carriers_of_each_sign_per_cm3": {"900 K": 5.9e+16}, "fermi_level_below_the_valence_band_top_eV": {"300 K": [-0.12, -0.06, 0.0, 0.18], "600 K": [-0.29, -0.17, -0.04, 0.18], "900 K": [-0.47, -0.29, -0.1, 0.17]}, "conductivity_mass_in_electron_masses": {"300 K": [2.0, 2.0, 2.0, 2.1], "600 K": [2.0, 2.0, 2.0, 2.2], "900 K": [2.1, 2.1, 2.1, 2.3]}, "seebeck_mass_in_electron_masses": {"300 K": [2.2, 2.2, 2.1, 1.3], "600 K": [1.8, 1.7, 1.7, 1.2], "900 K": [1.5, 1.5, 1.5, 1.2]}, "highest_power_factor_over_relaxation_time_1e10_W_per_m_K2_s": {"300 K": 5.9, "600 K": 11, "900 K": 16}, "doping_at_that_power_factor_per_cm3": {"300 K": 1e+20, "600 K": 3e+20, "900 K": 4e+20}, "seebeck_coefficient_at_that_power_factor_microvolt_per_K": {"300 K": 168, "600 K": 170, "900 K": 173}, "gap_of_these_bands_eV": 1.47}, "ground_state": {"method": "r²SCAN", "program": "dft", "energy_above_hull_meV_per_atom": 14, "magnetic_order": "none"}, "notes_on_the_results": {"notes": ["The bands have a gap of 1.47 eV, against a gap of 1.47 eV without spin–orbit coupling.", "Within 0.3 eV of their top, the valence bands have maxima at Γ (one valley).", "The sums count the calculated bands' states within 1.2 eV of the band edges, with BoltzTraP2's limit on the Fermi function's argument (fd._FD_XMAX) set to 60. For the second set, our script finds the mean squared velocity at each energy in bins of 0.005 meV, on up to eight randomly shifted k-meshes.", "BoltzTraP2 interpolated the bands from 301 k-points that symmetry leaves distinct, and misses further points near the edges by about 1 meV. The crystal's lattice planes lie up to 10.6 Å apart, so each k-point near a band edge was put on a line of 12 across the zone, at right angles to those planes. As a check, the sums were repeated with lines of half as many, and with a Fourier series that is smoother from one line to the next, each time with other random shifts. That changes the given tables of Seebeck coefficients and conductivities by 1% or less, with a coefficient's size taken as at least 86 μV/K and at most 500.", "The undoped values hang on the gap, and the coefficient above all on the assumption that electrons and holes have the same relaxation time. At 900 K they hold only for a perfect crystal, since a real one's defects can outnumber so few carriers. At 300 and 600 K so few carriers cross the gap that they aren't given.", "The values without an axis are for grains of all orientations side by side. It can conduct under 5% as well along a as it does at best, so the coefficient there is of little use, and a few carriers of the other sign can set it."]}, "run_times": {"this_property": ["r²SCAN+SOC single point with band energies, 2 runs (24 atoms, 48 k-points): 44 s (bands at 32 k-points) and 68 s (bands at 142 k-points) on 16 vCPUs (AMD EPYC).", "r²SCAN+SOC single point with band energies (24 atoms, 48 k-points, bands at 173 k-points): 6.2 min on 16 vCPUs (Intel Xeon).", "BoltzTraP2, band interpolation and Boltzmann transport, 3 runs (24 atoms, 18 bands): from 14 s (157 irreducible k-points) to 18 s (301 irreducible k-points) on 4 vCPUs (AMD EPYC), summing to 48 s.", "BoltzTraP2, band interpolation and search for valleys (24 atoms, 18 bands, 134 irreducible k-points): 2 s on 4 vCPUs (AMD EPYC).", "Together these used 2.2 vCPU-hours."]}}